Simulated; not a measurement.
{"formula": "AgMgPO4", "space_group": "I-4", "property": "large polarons", "method": {"name": "r²SCAN, by Fröhlich's model and Feynman's solution of it, from the band masses, the Born charges and the vibrations at Γ", "program": "dft", "known_error": "In our tests on six simple semiconductors and halides, the electrons' coupling lay within 20% of the value that follows from measurements in five (listed by Devreese, arXiv:cond-mat/0004497) and was half of it in CuCl (whose measured phonon we took from memory), and holes, edges of d or f bands and compounds of Pb, Bi or Po weren't tested."}, "notes": ["Masses are in electron masses, at the polar phonons' energy from each band edge, and α is the Fröhlich coupling. The model leaves out short-range forces, which can trap a carrier whatever its α.", "Here k is in the reciprocal vectors of the cell that is given.", "The remaining notes are on the crystal's structure and ground state.", "r²SCAN puts Cu's and Ag's filled d levels too high, so such a compound's gap is typically 0.8 to 1.5 eV too narrow, and can close."], "caution": "Some of these results are doubtful; see the notes after them.", "structure": {"cell": {"a": 5.133, "c": 7.637}, "sites": [["Ag", "2a", 0, 0, 0], ["Mg", "2b", 0, 0, 0.5], ["P", "2c", 0, 0.5, 0.25], ["O", "8g", 0.133, 0.2917, 0.3646]], "relaxed_in": "r²SCAN", "starting_structure": "a calculated one from the Alexandria database"}, "values": {"electron_frohlich_coupling": 2.73, "electron_polaron_binding_meV": 135, "electron_polaron_mass_m_e": 0.89, "hole_frohlich_coupling": 12.8, "hole_polaron_binding_meV": null, "hole_polaron_mass_m_e": null, "mean_longitudinal_polar_phonon_meV": 48}, "ground_state": {"method": "r²SCAN", "program": "dft", "energy_above_hull_meV_per_atom": 38, "magnetic_order": "none"}, "notes_on_the_results": {"notes": ["ε∞ is 2.64 and ε₀ is 5.76, and 1/ε∞ − 1/ε₀, as a mean over directions, is 0.205. The longitudinal polar modes that screen most lie between 13 and 138 meV. One mean stands for them only roughly.", "Electrons, at Γ: the conductivity mass is 0.51, and α uses ⟨√m⟩² = 0.51. Summed over the polar modes, α is 2.73, and with a mean phonon of 48 meV the length √(ħ/2mω) is 12.5 Å. The polaron is bound by 135 meV, and its mass is 0.89.", "Holes, at the zone-boundary point k = (0, 0, 1): the conductivity mass is 8.2, and α uses ⟨√m⟩² = 12. Summed over the polar modes, α is 12.82, and with a mean phonon of 48 meV the length √(ħ/2mω) is 2.6 Å. The polaron is bound by 972 meV, and its mass is 14000. With the band's anisotropy, the coupling is taken to add to the polaron's mass as α = 17.70 would in a round band. By direction and band, the masses run from about 3.3 to 30 or more, so one mass stands for them only roughly. The polaron's binding and mass count as no value, since so strongly coupled a carrier may well trap itself and hop, which a large polaron's model doesn't describe.", "The remaining notes are on the crystal's structure and ground state.", "The crystal lies 38 meV per atom above another structure of this formula, one built by analogy with a form of AgCoPO₄, in space group P-1."]}, "run_times": {"this_property": ["r²SCAN DFPT Γ-point phonons, permittivity and Born charges with their ground state (7 atoms, 5×5×5 k-mesh, further k-points of its own for the field's response): 13 s on 16 vCPUs (AMD EPYC).", "r²SCAN single point with band energies, 2 runs (7 atoms, 5×5×5 k-mesh, bands at 49 k-points): 12 s each on 4 vCPUs (AMD EPYC).", "Together these used 5.1 vCPU-minutes."]}}